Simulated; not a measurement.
{"formula": "Y3MgSc3S8", "space_group": "R-3m", "property": "plasma frequency and Fermi velocity", "method": {"name": "r²SCAN", "program": "The DFT code and BoltzTraP2 26.3.1", "known_error": "In our tests on 28 metals, its plasma frequencies missed the measured ones by 13% in the median and were mostly too high, most of all in the magnets Fe and FeSn, at 1.7 and 2.6 times the measured."}, "notes": ["BoltzTraP2 interpolated the bands from 489 irreducible k-points. The sums over the Fermi surface are at 300 K, without spin–orbit coupling. The plasma frequency is Drude's, unscreened. All electrons are taken to have one mean free path λ, which isn't calculated. Correlations that make electrons heavier are left out."], "values": {"plasma_frequency_eV": 4.13, "rms_fermi_velocity_1e5_m_per_s": 7.06, "resistivity_times_mean_free_path_1e-16_ohm_m2": 21.7, "lowest_plasma_frequency_eV": 4.03, "highest_plasma_frequency_eV": 4.17, "resistivity_times_mean_free_path_along_best_axis_1e-16_ohm_m2": 21.3, "resistivity_times_mean_free_path_along_worst_axis_1e-16_ohm_m2": 22.5}, "structure": {"cell": {"a": 7.533, "c": 18.668}, "sites": [["Y", "9d", 0.5, 0, 0.5], ["Mg", "3a", 0, 0, 0], ["Sc", "9e", 0.5, 0, 0], ["S", "6c", 0, 0, 0.2552], ["S", "18h", 0.1661, 0.8339, 0.0779]], "relaxed_in": "r²SCAN", "starting_structure": "a calculated one from the Alexandria database"}, "ground_state": {"method": "r²SCAN", "program": "dft", "energy_above_hull_meV_per_atom": 17, "magnetic_order": "none"}, "notes_on_the_results": {"notes": ["The plasma frequency is 4.17 eV in the ab plane and 4.03 along c, with a root mean square of 4.13. On their own k-mesh, these sums have 0.27 states per eV and atom at the Fermi level.", "The resistivity times λ is 21.3 × 10⁻¹⁶ Ω m² in the ab plane and 22.5 along c, with a harmonic mean of 21.7."]}, "run_times": {"this_property": ["r²SCAN single point with band energies, 7 runs (15 atoms, 196 k-points): from 9 s (bands at 32 k-points) to 31 s (bands at 320 k-points) on 16 vCPUs, summing to 2.2 min.", "BoltzTraP2, band interpolation and Boltzmann transport, 4 runs (15 atoms, 6 bands): from 5 s (32 irreducible k-points) to 6 s (489 irreducible k-points) on 4 vCPUs (AMD EPYC), summing to 22 s.", "Together these used 36 vCPU-minutes."]}}